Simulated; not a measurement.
{"formula": "CuNpSe2", "space_group": "P2_1/c", "property": "orbital make-up of the electronic states", "method": {"name": "r²SCAN, with Löwdin's projections of the states", "program": "our DFT code", "known_error": "In our tests on 61 crystals, our DFT code and VASP agreed within 0.05 eV on a centre and 1 point on a share nine times in ten, but another choice of orbitals often changes a share by 10 to 60% of itself, and typically moves a centre by 0.1 eV, or by 0.3 for an early metal's d and 0.7 for a metal's p."}, "notes": ["Our DFT code projects the states on free atoms' orbitals, made orthogonal by Löwdin's method, and our own script averages over energy, so counts and shares are approximate.", "A shell's centre is the mean energy of the middle 80% of its filled states, over all its element's atoms, and its marks are the means around their 10% and 90% points. Its count includes its share of the bonds, so a formally empty shell has one too.", "Energies are from the valence-band top, and states are counted down to −12 eV, or −17 for Np 6d and Se 4p. A shell may have gaps between its marks, so its centre is a mean and needn't be a level. Weight in a distant band can pull a mark far out, and the centre too.", "In reality the 5f states of Np are much changed by spin–orbit coupling and by correlation, which are left out, so their figures are only a rough guide.", "The shares of the highest filled and the lowest empty state are means over any states that are degenerate with them. Those within 0.3 eV can differ, since a flatter band nearby can outweigh that state.", "The rest of the states lies in shells that aren't named, such as most elements' outer s, or in no orbital, as between the atoms. Most metals' empty p shells aren't projected on, so their neighbours' counts and shares take in part of that weight.", "The d shell of Np is wide enough to take in part of the neighbours' states, so its weight in the filled states can be too high.", "These states are calculated without spin–orbit coupling, which would split Se 4p.", "The remaining notes are on the crystal's structure and ground state.", "A partly filled 5f shell has several states in r²SCAN, and a calculation can end in one that is up to 0.1 eV per atom above the lowest, with another gap and another ranking of the magnetic orders.", "The ground state's moments on neptunium are the spins alone, without the orbital moments that spin–orbit coupling brings. The real moments on neptunium, and their order, may be quite different, or they may vanish.", "r²SCAN puts the filled 5f levels of neptunium too high and the empty ones too low, so the real gap may be much wider than r²SCAN's.", "With spin–orbit coupling a gap in r²SCAN is usually too narrow, so it needn't be nearer the real one than the gap without.", "r²SCAN can choose the wrong magnetic order, or give one to a crystal that really has none."], "caution": "The crystal's structure or ground state is in some doubt; see the notes after the results.", "values": {"filled_shells": {"Cu 3d": {"electrons_per_atom": 9.8, "centre_eV": -2.6, "lower_mark_eV": -4.1, "upper_mark_eV": -1.5}, "Np 6d": {"electrons_per_atom": 2.0, "centre_eV": null, "lower_mark_eV": null, "upper_mark_eV": -1.4}, "Np 5f": {"electrons_per_atom": 4.2, "centre_eV": -0.75, "lower_mark_eV": -1.9, "upper_mark_eV": -0.4}, "Se 4p": {"electrons_per_atom": 4.6, "centre_eV": -3.55, "lower_mark_eV": -5.4, "upper_mark_eV": -1.4}}, "shares_within_0.3_eV_of_the_valence_band_top_percent": {"Np 5f": 67, "Se 4p": 21, "Cu 3d": 5, "Np 6d": 4, "the rest": 2}, "shares_within_0.3_eV_of_the_conduction_band_bottom_percent": {"Np 6d": 41, "Np 5f": 22, "Se 4p": 8, "Cu 3d": 5, "the rest": 24}, "shares_of_the_highest_filled_state_percent": {"Np 5f": 60, "Se 4p": 28, "Cu 3d": 6, "Np 6d": 4, "the rest": 2}, "shares_of_the_lowest_empty_state_percent": {"Np 6d": 45, "Se 4p": 8, "Np 5f": 8, "Cu 3d": 6, "the rest": 33}, "other_spins_edge_below_the_valence_band_top_eV": 0.52, "other_spins_edge_above_the_conduction_band_bottom_eV": 0.28, "top_and_bottom_have_opposite_spins": false}, "structure": {"cell": {"a": 6.723, "b": 7.452, "c": 7.168, "beta": 97.39}, "sites": [["Cu", "4e", 0.0712, 0.1556, 0.0474], ["Np", "4e", 0.3065, 0.5508, 0.1942], ["Se", "4e", 0.0935, 0.6139, 0.7812], ["Se", "4e", 0.4169, 0.2229, 1.0016]], "relaxed_in": "r²SCAN", "starting_structure": "a measured one from the Crystallography Open Database"}, "ground_state": {"method": "r²SCAN", "program": "our DFT code", "energy_above_hull_meV_per_atom": 0, "magnetic_order": "ferromagnetic"}, "notes_on_the_results": {"notes": ["Part of Np 6d lies far down, among the s bands, which pull its lower mark down to −13.2 eV, and can pull its centre too, which comes out at −4.56 eV, so neither is given as a value.", "The remaining notes are on the crystal's structure and ground state.", "The ground state's band edges weren't searched for again with spin–orbit coupling, so its gap with that may be too wide."]}, "run_times": {"this_property": ["Our DFT code, r²SCAN single point with density of states (16 atoms, 80 k-points, 576-point k-mesh for the density of states, spin-polarised): 9.7 min on 16 vCPUs (AMD EPYC)."]}}